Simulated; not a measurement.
{"property": "capture of carriers at a defect's level", "host": "β-Si₃N₄", "formula": "Si3N4", "space_group": "P6_3/m", "defect": "Rh on a site of Si", "symbol": "Rh_Si", "level": "(0/-1)", "series": ["Capture at the levels of Rh_Si in β-Si₃N₄", "Capture at the (0/-1) level of Rh_Si in β-Si₃N₄, alone and with a neighbouring defect", "Capture at the (0/-1) level of defects on a site of Si in β-Si₃N₄", "Capture at the (0/-1) level of Rh on a cation's site, in several hosts"], "method": "Every value is calculated by DFT, and not measured, in our plane-wave PAW DFT code. Each is under its method's name: the screened hybrid HSE06; DD-r²SCAN, which is r²SCAN with a share of 1/ε∞ = 0.248 of unscreened exact exchange; the middle-range hybrid HISS; or plain r²SCAN, whose gap is too narrow. The cell has 168 sites, on r²SCAN's lattice, with one mean-value k-point and smooth cutoffs centred on 480 eV (HSE06 and HISS) and 510 eV (DD-r²SCAN and r²SCAN). Each charge's start came from a search of many sites, shapes and spins in r²SCAN and HSE06. HSE06 relaxed those starts. To find two states that a downhill path joins, one charge's structure is then given the other charge and relaxed. Each method relaxed both states at those spins, and followed each along the line through the minima, with closed shells kept unpolarised. Lower electronic states were searched for at both minima's structures, and not at the other points. The points take a looser SCF tolerance than the default, which moved a test's energy by under 0.2 meV. Where the carrier leaves its orbital on the defect, the difference of the two curves is extended as a straight line. Levels have Kumagai and Oba's correction (Phys. Rev. B 89, 195205), and count from that method's own band edges. The ions beyond the cell are added, as a second vibration that a point charge displaces, to the relaxation energies, Huang–Rhys factors, light, barriers and cross-sections. Cross-sections follow Alkauskas, Yan and Van de Walle (Phys. Rev. B 90, 075202), on each method's anharmonic curves. All take HSE06's electron–phonon coupling with the bands within 26 meV of the edge, uncorrected for the cell's charge, and a point charge's Sommerfeld factor at HSE06's harmonic mean mass. That analysis is by our own code. There is no spin–orbit coupling, dispersion term, vibrational entropy or narrowing of the gap by vibrations.", "lab_check": {"result": "This kind missed most of the marks that were set before it was compared with measurements. Only its levels passed. The figures are HSE06's, mostly for Si, Ge and GaN, and no gate oxide or silicon nitride was checked.", "levels": "Passed in HSE06 and DD-r²SCAN, and missed in the other two. 55 of 57 were found, and missed by 0.13 eV on average (10% of the gap), and by up to 0.67. DD-r²SCAN's missed by 0.13, HISS's by 0.18 and r²SCAN's by 0.28. Differences within a host missed by 0.14 eV, which is 90% of their mean size, though those over 0.2 eV had the right sign in 93% of pairs. The only three in oxides (Ga₂O₃ and ZnO) were all about 0.4 eV too shallow (34 to 71% of their depth). HSE06's gaps of GaN and AlN are 8% too narrow, and the other hybrids' 5 to 16% too wide. Oxides' gaps may be further off.", "relaxation_energies": "Missed. 20 were too large by 0.17 eV on average (53% of the measured mean), as an offset and not a factor, and the other hybrids' were larger still. In GaN about 0.07 eV of that comes from how the measured ones are defined. Changes within a host were good to 28%, and those over 0.1 eV had the right sign in 96% of pairs. Ten phonon energies were 37% too low, largely as they leave out the ions beyond the cell.", "light": "Missed. All 16 energies were too low, by 0.45 eV on average (17%; DD-r²SCAN's missed by 12% and HISS's by 11%) and by up to 1.3 in ZnO, though changes over 0.2 eV within a host all had the right sign. Ten widths in GaN were within 11% on average, but their order was unreliable.", "cross_sections": "Missed badly. 30 of 44 got a value. The 16 that release under three times their relaxation energy were off by a median factor of 10, and by up to 10⁵. The other 14 were off by a median factor of about 6,000, and by up to 10¹⁰ or more, nearly all too low, as were all 7 at attractive centres.", "barriers": "Missed. The cross-sections' own had a value for only 11, which missed by 0.02 eV on average, or as much as their size. Of the 16 classical barriers on the curves, 8 were under 0.1 eV, and the rest were 0.12 to 2.3 eV. So a high barrier or a small cross-section here doesn't show that the real capture is slow."}, "known_error": "A random sample, of 69 levels of 25 defects, was repeated in HSE06 in a cell about twice as large, at one k-point. In gaps over 2 eV the levels moved by 0.3% of the gap on average, the relaxation energies by 1.5% of their mean and the barriers by 5% of theirs. In narrower gaps those were 1.3%, 7% and 27%, the last mostly in a few cases. Cross-sections typically moved under twofold, but at worst by over 10⁵ (in Ge). By the later, fuller set of those repeats, about one in nine distances between the minima, and one in seven Huang–Rhys factors, moved by 10% or more. Searching 26 crossings in all coordinates changed their barriers by about 20% of their mean, and lowered 5 by over 0.1 eV. In a small cell, VASP's HSE06 repeated 172 sums of the two relaxation energies to 0.3% of their mean in the wider gaps, and to 0.5% in the narrower. In one more it ended in another electronic state, and was 55% higher. A barrier that rests on an extended curve is rough. Searching 47 defects again, with three times the random moves, found a state that was over 0.1 eV lower at 5 of their 154 stable charges (3%), all in oxides.", "definitions": "Q is the mass-weighted distance along the straight line from the higher charge's minimum (x = 0) to the lower's (x = 1). A charge's relaxation energy is its energy at the other's structure above its own minimum. Its phonon energy is from the cell's curvature along Q about that minimum, and its Huang–Rhys factor counts the phonons in its relaxation. A barrier on the curves is the least classical energy at which the two states meet, with the carrier at its band's edge. Tunnelling or a crossing off the line can make a real activation energy far lower, and a repulsive centre's field adds to it. Marcus's is (released − λ)²/4λ, for the mean relaxation energy λ, where the two are within twofold. A capture is inverted if it releases more than the final charge's relaxation energy. Light's energies are vertical ones, between the level and that band's edge. They're given where they lie in the gap and both charges keep the carrier on the defect, and don't show that it glows. A width is at half height, for a Gaussian. It takes one vibration along the line for all those in the cell, and so is narrower than they would give wherever soft and stiff ones both take part. A cross-section is for direct capture by many phonons alone, into one final structure, and is the coefficient over √(3kT/m), with the density-of-states mass. It leaves out capture through excited or hydrogen-like states, other vibrations, Auger capture and light, so a real one can be far larger. The carrier is taken to be in its band, though many oxides trap holes by themselves. A host's atom between the sites, with an empty site beside it, has sometimes just swung aside by about 1 Å, with its bonds whole. A small v is a vacancy.", "notes_with_values_in_HSE06_unless_they_name_another_method": ["Some of these results are doubtful; see the notes after them."], "band_gap_eV": {"HSE06": 5.77, "DD-r²SCAN": 6.95, "HISS": 6.62, "r²SCAN": 4.99}, "level_above_valence_band_eV": {"HSE06": 2.13, "DD-r²SCAN": 2.5, "HISS": 2.35, "r²SCAN": 1.72}, "distance_between_the_minima_u½Å": {"HSE06": 1.42, "DD-r²SCAN": 1.56, "HISS": 1.41, "r²SCAN": 1.54}, "longest_move_of_an_atom_Å": {"HSE06": 0.15, "DD-r²SCAN": 0.16, "HISS": 0.15, "r²SCAN": 0.16}, "part_of_each_relaxation_energy_from_ions_beyond_the_cell_eV": 0.21, "states": [{"charge": 0, "net_spin_μB": 1, "structure_in_HSE06": "One Rh lies 0.32 Å from a 4-fold site of Si, with 4 N at 1.84 to 2.00 Å.", "relaxation_energy_eV": {"HSE06": 0.7, "DD-r²SCAN": 0.73, "HISS": 0.76, "r²SCAN": 0.65}, "phonon_energy_meV": {"HSE06": 47, "DD-r²SCAN": 45, "HISS": 51, "r²SCAN": 41}, "Huang_Rhys_factor": {"HSE06": 12.0, "DD-r²SCAN": 13.0, "HISS": 13.0, "r²SCAN": 12.0}}, {"charge": -1, "net_spin_μB": 2, "structure_in_HSE06": "One Rh lies on a 4-fold site of Si, with 4 N at 1.91 to 2.05 Å.", "relaxation_energy_eV": {"HSE06": 0.73, "DD-r²SCAN": 0.77, "HISS": 0.81, "r²SCAN": 0.67}, "phonon_energy_meV": {"HSE06": 47, "DD-r²SCAN": 45, "HISS": 50, "r²SCAN": 42}, "Huang_Rhys_factor": {"HSE06": 13.0, "DD-r²SCAN": 14.0, "HISS": 14.0, "r²SCAN": 13.0}}], "electron_capture": {"reaction": "Rh_Si(0) + e⁻ → Rh_Si(-1)", "centre": "neutral", "energy_released_eV": {"HSE06": 3.63, "DD-r²SCAN": 4.45, "HISS": 4.27, "r²SCAN": 3.27}, "barrier_rests_on_an_extended_curve_in": "HSE06, DD-r²SCAN, HISS and r²SCAN", "barrier_on_the_curves_eV": {"HSE06": "over 2.5", "DD-r²SCAN": "over 2.5", "HISS": "over 2.5", "r²SCAN": "over 2.5"}, "Marcus's_barrier_eV": {"HSE06": "over 2.5", "DD-r²SCAN": "over 2.5", "HISS": "over 2.5", "r²SCAN": "over 2.5"}, "emitted_light_eV": {"HSE06": 2.9, "DD-r²SCAN": 3.68, "HISS": 3.47, "r²SCAN": 2.6}, "its_width_at_0_K_eV": {"HSE06": 0.53, "DD-r²SCAN": 0.52, "HISS": 0.56, "r²SCAN": 0.49}, "absorbed_light_that_frees_the_carrier_eV": {"HSE06": 4.34, "DD-r²SCAN": 5.18, "HISS": 5.03, "r²SCAN": 3.92}, "doubts_on_the_cross_section": "In HSE06 the capture releases over three times its relaxation energy, where one vibration gives far too little, and other routes usually take over.", "direct_multiphonon_cross_section_at_300_K_cm²": {"HSE06": "under 1e-24", "DD-r²SCAN": "under 1e-24", "HISS": "under 1e-24", "r²SCAN": "under 1e-24"}, "in_HSE06": {"coupling_eV_per_u½Å": 0.0008, "coupling_taken_at": "Rh_Si(-1)", "Sommerfeld_factor_at_300_K": 1.0}}, "hole_capture": {"reaction": "Rh_Si(-1) + h⁺ → Rh_Si(0)", "centre": "attractive", "energy_released_eV": {"HSE06": 2.13, "DD-r²SCAN": 2.5, "HISS": 2.35, "r²SCAN": 1.72}, "barrier_rests_on_an_extended_curve_in": "HSE06, DD-r²SCAN, HISS and r²SCAN", "Marcus's_barrier_eV": {"HSE06": 0.7, "DD-r²SCAN": 1.02, "HISS": 0.79, "r²SCAN": 0.42}, "emitted_light_eV": {"HSE06": 1.43, "DD-r²SCAN": 1.77, "HISS": 1.59, "r²SCAN": 1.07}, "its_width_at_0_K_eV": {"HSE06": 0.49, "DD-r²SCAN": 0.49, "r²SCAN": 0.47}, "absorbed_light_that_frees_the_carrier_eV": {"HSE06": 2.86, "DD-r²SCAN": 3.27, "HISS": 3.16, "r²SCAN": 2.39}, "doubts_on_the_cross_section": "In HSE06 the capture releases over three times its relaxation energy, where one vibration gives far too little, and other routes usually take over. An attractive centre often captures much faster through its hydrogen-like states.", "direct_multiphonon_cross_section_at_300_K_cm²": {"HSE06": 7.5e-19, "DD-r²SCAN": 5.7e-21, "HISS": 5e-19, "r²SCAN": 5.2e-17}, "its_range_among_the_hybrids_in_decades": 2.1, "in_HSE06": {"coupling_eV_per_u½Å": 0.029, "coupling_taken_at": "Rh_Si(0)", "Sommerfeld_factor_at_300_K": 21.0, "coefficient_at_300_K_cm³_per_s": 8.7e-12, "cross_section_cm²": {"150 K": 7.4e-19, "450 K": 1.4e-18}, "its_activation_energy_near_300_K_eV": 0.02}}, "agreement_between_methods": {"the_level_lies": {"in the gap's lower half": "HSE06, DD-r²SCAN, HISS and r²SCAN"}, "the_lower_barrier_on_the_curves_is": {"the hole's": "HSE06, DD-r²SCAN, HISS and r²SCAN"}, "the_electron's_capture_is": {"inverted": "HSE06, DD-r²SCAN, HISS and r²SCAN"}, "the_hole's_capture_is": {"inverted": "HSE06, DD-r²SCAN, HISS and r²SCAN"}, "range_of_λ_among_the_hybrids_as_percent_of_its_mean": 9}, "atoms_in_HSE06": {"orbital_that_takes_the_carrier": "By Löwdin's projections at x = 0.5 and one k-point, which can make like atoms differ, it has 46% on Rh1 (mostly d), 16% on N2 (mostly p), 13% on N1 (mostly p) and 9% on N3 (mostly p), and 1% on the half of the atoms that is furthest from the defect.", "bonds_and_near_distances_that_change_most_Å_from_0_to_-1": ["N2–Rh1 1.951 → 2.046", "N5–Rh1 2.600 → 2.682", "N1–Rh1 1.838 → 1.910", "Si2–N2 1.710 → 1.654", "Si1–N3 1.709 → 1.662", "Si3–N1 1.713 → 1.670"], "columns": "atom | place at x = 0, in Å from the defect's middle | move to x = 1, in Å | moments at x = 0 and 1, in μB | Bader charges likewise", "nearest_atoms": ["Rh1 | 0.00 0.00 0.00 | -0.01 0.07 -0.06 | 0.57 1.24 | 1.24 1.09", "N1 | -0.50 -1.77 0.01 | 0.00 -0.01 0.07 | 0.07 0.16 | -1.83 -2.00", "N2 | 0.62 0.94 1.59 | 0.07 -0.09 0.10 | 0.08 0.15 | -1.96 -2.15", "N3 | 0.63 0.94 -1.59 | 0.03 0.02 -0.11 | 0.08 0.12 | -1.97 -2.11", "N4 | -1.81 0.84 0.00 | -0.02 0.04 -0.01 | 0.05 0.04 | -1.97 -2.03", "Si1 | -0.21 0.29 -2.93 | 0.00 0.00 -0.02 | 0.01 0.03 | 3.19 3.19", "Si2 | -0.21 0.29 2.94 | 0.02 -0.02 0.02 | 0.01 0.03 | 3.19 3.19", "Si3 | -2.14 -2.26 0.00 | 0.04 0.01 0.01 | 0.01 0.03 | 3.20 3.20"]}, "curves_in_HSE06": {"columns": "x | Q in u½Å | the cell's energy in eV above its own minimum, of Rh_Si(0) | of Rh_Si(-1). Brackets mark a point that the curve leaves out, as one charge's electrons are changing their state there or before it, and a dash one that wasn't obtained.", "points": ["-2.19 | -3.11 | 2.590 | –", "-1.60 | -2.27 | 1.396 | (3.230)", "-1.05 | -1.49 | 0.601 | 2.065", "-0.51 | -0.73 | 0.143 | 1.168", "0.00 | 0.00 | 0.000 | 0.525", "0.25 | 0.35 | 0.033 | 0.298", "0.50 | 0.71 | 0.132 | 0.133", "0.75 | 1.06 | 0.291 | 0.033", "1.00 | 1.42 | 0.497 | 0.000", "1.51 | 2.15 | (1.019) | 0.140", "2.06 | 2.93 | – | 0.596", "2.63 | 3.74 | – | 1.391", "3.25 | 4.61 | – | 2.587"]}, "host_crystal": {"primitive_cell_Å": ["0.0000 0.0000 -2.9061", "3.8027 -6.5865 0.0000", "-7.6055 0.0000 0.0000"], "supercell_matrix": [[0, 2, 1], [0, 1, -1], [-4, -1, 0]], "nearest_image_Å": 13.2, "means_over_directions_in_r²SCAN": {"optical_permittivity": 4.02, "static_permittivity": 7.75, "mean_longitudinal_optical_phonon_meV": 130}, "masses_of_one_band_and_valley_in_HSE06": {"electron": {"density_of_states": 0.71, "harmonic_mean": 0.47}, "hole": {"density_of_states": 1.0, "harmonic_mean": 0.96}}}, "notes_on_the_results": {"notes_with_values_in_HSE06_unless_they_name_another_method": ["In HISS the carrier changes its orbital on the defect between the minima. The curves keep to one orbital, so barriers beyond that change are less sure."]}, "run_times": ["HSE06 relaxation and search for lower electronic states in our DFT code, 2 runs (168 atoms): 32 to 41 s each on one H200.", "HSE06 relaxation and search for lower electronic states in our DFT code (168 atoms): 51 s on one H100.", "HSE06 in our DFT code: both charges' relaxations, the points of both curves, and the searches for lower electronic states (168 atoms): 211 s on one H200.", "HSE06 relaxation of the perfect supercell, and band edges in the primitive cell, in our DFT code (168 atoms): 27 s on one H200.", "HSE06 electron–phonon couplings with the band edges in our DFT code (168 atoms): 110 s on one H200.", "DD-r²SCAN in our DFT code: both charges' relaxations, the points of both curves, and the searches for lower electronic states (168 atoms): 298 s on one H200.", "DD-r²SCAN relaxation of the perfect supercell, and band edges in the primitive cell, in our DFT code (168 atoms): 17 s on one H200.", "HISS in our DFT code: both charges' relaxations, the points of both curves, and the searches for lower electronic states (168 atoms): 247 s on one H200.", "HISS relaxation of the perfect supercell, and band edges in the primitive cell, in our DFT code (168 atoms): 37 s on one H200.", "r²SCAN in our DFT code: both charges' relaxations, the points of both curves, and the searches for lower electronic states (168 atoms): 638 s on 32 vCPUs (AMD EPYC).", "r²SCAN relaxation of the perfect supercell, and band edges in the primitive cell, in our DFT code (168 atoms): 12 s on 32 vCPUs (AMD EPYC)."]}